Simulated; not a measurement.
{"material": "P-6m2 WN(10-12) on Fm-3m Cu(100)", "family": "joints between two conductors", "design": {"substrate": "Cu", "film": "WN", "fit": 1}, "method": "One abrupt interface between two stoichiometric slabs in vacuum, at 0 K, with the film strained to the substrate. Indices are on the axes of each space group's standard setting. Each crystal was relaxed beforehand in r²SCAN+rVV10 in VASP. The learned potential PET-MAD ranked its faces and endings, and with D3 chose the arrangement, and but for magnetic metals and some other magnets set the film's thinning and inner displacements and each slab's far face, which DFT holds as they are. r²SCAN+rVV10 in our DFT code (PAW, 480 eV, dipole correction) relaxed up to 6 Å on each side of the interface, and the same atoms of each slab alone, for up to three pairs of endings. The values are those of the pair with the highest work of separation less the cost of its two cuts, which is the potential's less what the bare slabs gain in DFT.", "check_against_measurements": {"summary": "The works were compared with published values for 30 pairs. The 6 pairs of solid elements, whose values rest on estimated surface energies, were 0.27 J/m² off (root mean square), but the 24 of a metal on a carbide, nitride or boride, mostly measured as liquid drops and then raised by 28% (the median by which the solid metals' calculated surface energies exceed their liquids' measured surface tensions), were 1.3 J/m² too high on average, and their differences hardly beat predicting none (1.15 against 1.26 J/m²). The work functions of 41 faces, nearly all of elements, were 0.31 eV off, and 0.11 eV too low on average. Works between other compounds, and the distance, are unchecked. About a fifth of the library was added after this comparison: most of its magnets, ordered alloys and semimetals, every crystal of over 24 atoms, and those with Pr, Nd or a noble gas.", "properties": {"work of separation": {"bar": "missed, with an error in a change of 1.18 J/m², against a bar of 0.45 and 1.44 for predicting no change", "least_change_taken_as_resolved": "1.45 J/m²"}, "contact potential": {"bar": "missed, with an error in a change of 0.41 eV, against a bar of 0.30 and 0.82 for predicting no change", "least_change_taken_as_resolved": "0.45 eV"}}}, "warnings": ["Nothing tests how far the two crystals would react in time, or whether this interface could be grown. Other faces, endings or oxygen contents can give very different values."], "caution": "Some of these results are doubtful; see the notes after them.", "substrate": {"formula": "Cu", "space_group": "Fm-3m", "lattice_lengths_A": [3.569, 3.569, 3.569], "face": "(100)", "cells_in_the_ending": 1, "outer_planes_before_relaxing": "Cu, Cu at 1.8 Å", "bare_work_function_eV": 4.6}, "film": {"formula": "WN", "space_group": "P-6m2", "lattice_lengths_A": [2.845, 2.845, 2.888], "face": "(10-12)", "cells_in_the_ending": 1, "outer_planes_before_relaxing": "W, N at 0.8 Å, W at 1.2 Å, N at 2.1 Å", "on_the_relaxed_bare_face": "each element's outermost atom lies at a depth of 0.0 Å for W and 0.7 Å for N", "note": "The lattice lengths are the unstrained crystal's, and the bare levels the strained film's.", "bare_work_function_eV": 4.42}, "fit": "2 cells of WN(10-12) on 5 of Cu(100), with [10-1-1] along [01-3], in 31.9 Å² and 75 atoms; the film is strained by −0.8% and −1.2% in the plane and +1.2% along its normal", "values": {"work_of_separation_J_per_m2": 4.11, "shortest_distance_across_A": 2.5, "contact_potential_eV": -0.18}, "standard_errors": {}, "definitions": {"work_of_separation_J_per_m2": "The energy to part the interface into two relaxed slabs, with the film still strained.", "shortest_distance_across_A": "The shortest distance between an atom of the substrate and one of the film.", "contact_potential_eV": "The film's work function less the substrate's, on the bare faces that join."}, "search": ["the learned potential PET-MAD, with D3's dispersion, relaxed 32 placings, and has a work of separation of 3.87 J/m² for this one", "WN ends, before relaxing and in one cell of its face, in W, N at 0.8 Å, W at 1.2 Å, N at 2.1 Å"], "other_endings": [], "bonding": "shortest distance across 2.50 Å (W–Cu, the film's atom first); contacts within 1.17 times their covalent radii and 0.7 Å of both atoms' shortest: W–Cu 34.5 per nm² at 2.50–3.00 Å", "structure": {"cell_A": [[2.524, 5.048, 0.0], [-5.048, 2.524, 0.0], [0.0, 0.0, 38.4]], "symbols": "Cu Cu Cu Cu Cu Cu Cu Cu Cu Cu Cu Cu Cu Cu Cu Cu Cu Cu Cu Cu Cu Cu Cu Cu Cu Cu Cu Cu Cu Cu Cu Cu Cu Cu Cu N W N W N W N W N W N W N W N W N W N W N W N W N W N W N W N W N W N W N W N W", "substrate_atoms": 35, "positions_from_the_learned_potential_A": [[-2.52, 2.52, 7.12], [-1.26, 3.78, 8.84], [-2.52, 2.52, 10.61], [-1.26, 3.79, 12.37], [-2.51, 2.52, 14.12], [-1.24, 3.79, 15.87], [-2.73, 2.5, 17.57], [-2.52, 5.05, 7.12], [-1.26, 6.31, 8.84], [-2.52, 5.05, 10.61], [-1.26, 6.31, 12.37], [-2.53, 5.05, 14.11], [-1.27, 6.3, 15.83], [-2.4, 5.04, 17.56], [-2.52, 7.57, 7.12], [-3.79, 3.78, 8.84], [-5.05, 2.52, 10.61], [-3.79, 3.79, 12.37], [-0.01, 0.01, 14.1], [-3.8, 3.76, 15.82], [2.43, 4.96, 17.98], [0.0, 2.52, 7.12], [1.26, 3.78, 8.84], [0.0, 2.52, 10.61], [1.26, 3.79, 12.37], [-0.0, 2.53, 14.14], [1.31, 3.85, 15.91], [0.07, 2.54, 17.44], [0.0, 5.05, 7.12], [-1.26, 1.26, 8.84], [0.0, 5.05, 10.61], [-1.26, 1.26, 12.37], [0.01, 5.04, 14.12], [-1.31, 1.22, 15.93], [0.02, 5.16, 18.03], [-4.3, 3.18, 31.28], [1.5, 5.32, 30.54], [0.58, 3.47, 30.11], [-1.31, 2.86, 29.48], [-2.27, 7.24, 28.91], [0.88, 4.07, 28.13], [-0.06, 2.2, 27.79], [-1.95, 1.58, 26.91], [-2.9, 5.97, 26.49], [0.25, 2.81, 25.66], [-0.7, 0.91, 25.24], [-0.06, 5.34, 24.43], [-3.54, 4.7, 23.99], [-0.38, 1.56, 23.13], [1.2, 4.71, 22.77], [-0.68, 4.1, 21.95], [-4.15, 3.45, 21.53], [1.53, 5.37, 20.59], [0.62, 3.52, 20.41], [-1.27, 2.95, 19.49], [-1.78, 1.92, 31.28], [-1.02, 6.59, 30.54], [-1.95, 4.73, 30.11], [-3.83, 4.13, 29.48], [0.25, 5.98, 28.91], [-1.65, 5.33, 28.13], [-2.58, 3.47, 27.79], [-4.47, 2.84, 26.91], [-0.38, 4.71, 26.49], [-2.28, 4.07, 25.66], [-3.23, 2.17, 25.24], [-2.58, 6.6, 24.43], [-1.02, 3.43, 23.99], [-2.91, 2.78, 23.12], [-1.32, 5.97, 22.82], [-3.19, 5.35, 21.95], [-1.65, 2.18, 21.49], [-0.97, 6.67, 20.39], [-1.9, 4.8, 20.37], [-3.81, 4.15, 19.49]], "relaxed_positions_A": [[-2.52, 2.52, 7.12], [-1.26, 3.78, 8.84], [-2.52, 2.52, 10.61], [-1.26, 3.79, 12.37], [-2.52, 2.53, 14.15], [-1.25, 3.8, 15.93], [-2.64, 2.55, 17.61], [-2.52, 5.05, 7.12], [-1.26, 6.31, 8.84], [-2.52, 5.05, 10.61], [-1.26, 6.31, 12.37], [-2.53, 5.05, 14.15], [-1.28, 6.33, 15.9], [-2.46, 5.12, 17.7], [-2.52, 7.57, 7.12], [-3.79, 3.78, 8.84], [-5.05, 2.52, 10.61], [-3.79, 3.79, 12.37], [-0.01, 0.01, 14.14], [-3.8, 3.8, 15.89], [2.43, 5.09, 17.92], [0.0, 2.52, 7.12], [1.26, 3.78, 8.84], [0.0, 2.52, 10.61], [1.26, 3.79, 12.37], [-0.01, 2.54, 14.15], [1.28, 3.83, 15.94], [0.06, 2.51, 17.62], [0.0, 5.05, 7.12], [-1.26, 1.26, 8.84], [0.0, 5.05, 10.61], [-1.26, 1.26, 12.37], [-0.01, 5.05, 14.15], [-1.29, 1.25, 15.95], [-0.0, 5.02, 17.8], [-4.23, 3.16, 31.46], [1.58, 5.3, 30.72], [0.65, 3.45, 30.29], [-1.23, 2.84, 29.65], [-2.19, 7.21, 29.09], [0.95, 4.05, 28.3], [0.02, 2.18, 27.96], [-1.87, 1.55, 27.09], [-2.83, 5.95, 26.67], [0.32, 2.78, 25.84], [-0.63, 0.89, 25.42], [0.02, 5.32, 24.61], [-3.46, 4.67, 24.15], [-0.29, 1.55, 23.32], [1.28, 4.7, 22.89], [-0.61, 4.09, 22.11], [-4.1, 3.48, 21.76], [1.55, 5.29, 20.79], [0.66, 3.44, 20.59], [-1.32, 2.79, 19.71], [-1.7, 1.9, 31.46], [-0.95, 6.56, 30.72], [-1.87, 4.71, 30.29], [-3.75, 4.1, 29.65], [0.33, 5.95, 29.09], [-1.57, 5.31, 28.3], [-2.5, 3.44, 27.96], [-4.39, 2.81, 27.09], [-0.3, 4.68, 26.67], [-2.2, 4.05, 25.84], [-3.15, 2.15, 25.42], [-2.52, 6.59, 24.61], [-0.95, 3.4, 24.15], [-2.85, 2.75, 23.26], [-1.25, 5.95, 23.01], [-3.12, 5.34, 22.1], [-1.51, 2.17, 21.76], [-1.13, 6.28, 19.7], [-1.91, 4.61, 20.56], [-3.74, 3.98, 19.69]], "largest_force_eV_per_A": 0.017}, "notes_on_the_results": {"warnings": ["The crystals have begun to react or mix, and the values include that. These atoms have lost at least half of their shortest bonds to their own crystal, and are bonded to the other: 1 W of WN (from N to Cu)."]}, "run_times": ["structure search with the learned potential PET-MAD and D3 (75 atoms): 141 s on 16 vCPUs (AMD EPYC).", "r²SCAN+rVV10 relaxation of a slab in our DFT code, 3 runs (35 to 75 atoms): 52 to 840 s each on 16 vCPUs (Intel Xeon).", "r²SCAN+rVV10 single point of a slab in our DFT code, 3 runs (35 to 75 atoms): 45 to 253 s each on 16 vCPUs (AMD EPYC, Intel Xeon)."]}